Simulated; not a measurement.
{"title": "A matched pair for the selective deposition of Ru: Ru(C₆H₆)(chd), with no inhibitor, on Si₃N₄ and on SiO₂", "precursor": "Ru(C₆H₆)(chd) [(benzene)(1,3-cyclohexadiene)ruthenium]", "co-reactant": "H₂ [hydrogen]", "series": ["Selective deposition: Ru(C₆H₆)(chd) [(benzene)(1,3-cyclohexadiene)ruthenium], with no inhibitor, on two surfaces. The first is each member in turn, and the second is amorphous SiO₂ with 4.1 OH per nm²", "Selective deposition: each precursor, with no inhibitor, on two surfaces. The first is amorphous Si₃N₄ with 4.3 NH₂ and 4.3 NH per nm², and the second is amorphous SiO₂ with 4.1 OH per nm²"], "method": "Plane-wave PAW DFT, on periodic slabs. Learned potentials quenched any glass and proposed the poses and paths, and r²SCAN+rVV10 refined the lowest, so it gives the structures, bond lengths and charges. The other functionals' energies are single points on those structures, with hybrids only where the slab has a gap. A lower pose or path may exist, and only a few sorts of first reaction were searched.", "known_errors": "Such calculations failed our test of whether they predict a measured selectivity. A kinetic rule, which we fixed beforehand, turned their energies into a call of growth on one surface, on the other, or with no selectivity. It was right for 22 of 50 published cases (44%), where always saying “no selectivity” is right for 25. Of the 25 selective cases it got 6 and had 3 backwards, and it called 9 of the other 25 selective. Where all the functionals agreed it was right for 19 of 38. On 24 further cases it got 11, as does that same guess. This tests the slabs, the energies and that rule together, and says nothing of any one energy's accuracy. The simpler comparisons of rates that are given here weren't tested themselves, and neither they nor the methods' agreement should be read as a forecast of whether or where a film grows. Each surface is one small, ideal patch, which is taken to stay as it is. A rate is that of the most reactive site that was found, however scarce, so a face with few such sites can seem as reactive as one with many. Steps, grain boundaries, dirt, later reactions, the precursor's decomposition in the gas and the growth of nuclei are left out, so a ratio of first steps' rates isn't a film's selectivity. This method's transition states missed our check against measurements: r²SCAN+rVV10 put 18 of 19, mostly of small molecules on silicon and metals, lower against the gas than experiments do, and was off by 0.38 eV on average (76% of their mean size, or 3.7 decades in a rate at 250 °C), and rev-vdW-DF2 by 0.30 eV (59%). A second check judged r²SCAN+rVV10's mean errors by pass marks that we fixed beforehand. Its measurements are mostly of small molecules, and its desorptions mostly of weakly bound ones, near 200 K. The 55 free-energy barriers to desorption from metals were 22% off, mostly too high, which passes, but is no better than guessing one value for all (rev-vdW-DF2 was 30% off, mostly too low, and misses). Without Au and Ag r²SCAN+rVV10's error is 32%, which would miss. The 31 on bare oxides and graphite were 18% off, which passes (rev-vdW-DF2 was 29% off, and misses). The 20 prefactors of desorption were 1.5 decades off, mostly too high, which only just passes, but is no better than guessing one value for all. The 16 free-energy barriers to a first reaction on metals were 26% off, mostly too low, which misses (rev-vdW-DF2 was 26% off, mostly too low, and misses). The 14 free-energy barriers to a layer's decomposition on metals were 51% off, mostly too high, which misses, and is no better than guessing one value for all (rev-vdW-DF2 was 50% off, and misses). The worst was four times too high, in a perfect layer that left its fragments no free site, and 3 more layers gave no value. The 10 chances that a precursor reacts at a collision were 4.2 decades off, too high in 8, which misses, and is no better than guessing one value for all (rev-vdW-DF2 was 4.0 decades off, too high in 8, and misses). About half of those references are our estimates from the dose that saturates a face, whereas the calculation is for its best site. The 12 chances that H₂ or CH₄ reacts at a collision with a metal were 1.6 decades off, too high in 12, which passes (rev-vdW-DF2 was 1.0 decades off, too high in 10, and passes). The 43 full layers' densities were 27% off, which misses. On metals the outcome was right for 42 of 43 molecules that react on heating, and 18 of 27 that leave whole, which misses. Another 5 of its slowest cases hadn't ended. No rate was checked for a precursor of Mo, Ru or Hf, on a native oxide, or for any precursor on a layer. The Si₃N₄ slab isn't in its lowest form. The values here count from the slab as it was prepared, unless they say otherwise. The SiO₂ slab isn't in its lowest form. The values here count from the slab as it was prepared, unless they say otherwise.", "definitions": "Energies are electronic ones, in eV, with no zero-point term. A binding energy, a top and a reaction energy count from the surface and the molecule apart, and are negative where they lie lower. A reaction's top is its highest saddle, or what stands in for one, and its products may lie higher still. Its barrier is that top above the whole molecule's bound state, as it's given. No barrier was searched between that state and the gas or a path's start, so the desorption barrier is taken as the binding's size. A reaction's values are those of the site where its path was followed, and its product may lie lower at another. A table of the fastest reaction's rates takes each method's own fastest at each temperature. A star marks what is bound to the surface, and ·H a molecule or ligand that has taken up a hydrogen.", "rates": {"about": "Rates are by transition-state theory, from each named method's energies on r²SCAN+rVV10's structures, with a value for each temperature. The spread is the range of the methods' logarithms. rev-vdW-DF2 and optB88-vdW are close kin, so their agreement shows little. Gases are ideal, with their translation, rigid rotation, symmetry number and spin. Calculated vibrations are r²SCAN+rVV10's harmonic ones, of the whole molecule and of the surface's light atoms that it engages. A small imaginary one counts as real, and any under 50 cm⁻¹ is raised to that. Estimated vibrations come from a rule of ours, which turns a gas's rigid motions into soft vibrations and is fitted to calculated ones, so their prefactors are only typical ones. On 919 calculated states, most of them outside that fit, it misses the free energy's thermal part by 12% on average (about 13-fold in a rate at 280 °C), and by far more with bulky ligands, so it's shifted to match a like calculated state where there is one. Where H₂ meets a precursor's fragment, the estimate for a top or an added product is instead the median of the like calculated ones, which misses those by 7% on average. Every site is taken to cover 0.2 nm², to match the calculated one, to ignore its neighbours and to trap each molecule that strikes it while it's empty. Desorption follows from that by detailed balance. “At once” marks a constant over kT/h, about 10¹³ s⁻¹, where this theory fails and no spread is given. A reaction's rate is how fast an unreacted site is converted for good, if that were its only reaction. A product can fall back until its by-product leaves, or until a further step uses it up, which is assumed to take a second. Only the time that a site spends unreacted is counted, so a rate can exceed that step's. The rate includes the wait for a molecule, so it can't exceed the collisions, and methods that all reach that limit may still differ on the barrier. Tunnelling, other conformers and a weakly bound molecule's free gliding are left out, so the spread isn't the whole error. These are single steps on an ideal face, and not rates of growth.", "celsius": [150, 250, 350], "pressures_Pa": {"precursor": 10, "co-reactant": 100}}, "surfaces": {"Si₃N₄": {"is": "amorphous Si₃N₄ with 4.3 NH₂ and 4.3 NH per nm²", "note": "This is one patch of 1.2 nm² of one glass, whose sites differ from each other and from other patches'. Its top has tetrahedra that share an edge, which may be unusually reactive.", "slab's_band_edges_from_the_vacuum_eV": {"r²SCAN+rVV10": {"highest_filled": -4.53, "lowest_empty": -0.76}, "HSE06-D3(BJ)": {"highest_filled": -5.15, "lowest_empty": -0.75}}}, "SiO₂": {"is": "amorphous SiO₂ with 4.1 OH per nm²", "note": "This is one patch of 1.5 nm² of one glass, whose sites differ from each other and from other patches'. It has strained small rings, and hollows about 5 Å deep.", "slab's_band_edges_from_the_vacuum_eV": {"r²SCAN+rVV10": {"highest_filled": -8.15, "lowest_empty": -1.93}, "HSE06-D3(BJ)": {"highest_filled": -9.09, "lowest_empty": -1.75}}}}, "precursor_on_the_clean_surfaces": {"Si₃N₄": {"cell": "1.16 nm², 105 atoms before the gas, 1×1 k-points and 510 eV", "whole_molecule": {"held_by": "no bond or hydrogen bond, going by distances", "shortest_distances_Å": {"its Ru to the face's H": 2.95}, "bader_charge_of_the_bound_molecule_e": -0.02, "binding_energy_eV": {"r²SCAN+rVV10": -0.91, "rev-vdW-DF2": -0.79, "optB88-vdW": -1.04, "HSE06-D3(BJ)": -1.03, "ωB97M-V": -1.05, "spread": "0.26 eV (29%)"}, "vibrations": "calculated", "desorption": {"log10_prefactor_per_second_at_250_C": 18.0, "log10_rate_constant_per_second": {"r²SCAN+rVV10": [8.4, 10.3, 11.5], "rev-vdW-DF2": [9.8, 11.4, 12.5], "optB88-vdW": [6.9, 9.0, 10.5], "HSE06-D3(BJ)": [7.0, 9.2, 10.6], "ωB97M-V": [6.7, 8.9, 10.3], "spread": [3.1, 2.5, 2.2]}}}, "fastest_reaction_by_r²SCAN+rVV10_at_250_C": {"equation": "N–H* + Ru(C₆H₆)(chd) → N–Ru(C₆H₆)(chd·H)*", "doubts": ["Some of these results are doubtful; see the notes after them."], "sort": "addition of the face's N–H to its chd ligand and its Ru", "lengths_at_its_top_Å": {"N–H, parting": 1.51, "H–C, forming": 2.35, "Ru–N, forming": 2.09}, "bader_charge_of_the_gas's_atoms_at_its_end_e": 0.52, "barrier_eV": {"r²SCAN+rVV10": 1.84, "rev-vdW-DF2": 1.74, "optB88-vdW": 1.63, "HSE06-D3(BJ)": 1.98, "ωB97M-V": 2.26, "spread": "0.63 eV (34%)"}, "reaction_energy_eV": {"r²SCAN+rVV10": 0.01, "rev-vdW-DF2": 0.13, "optB88-vdW": -0.26, "HSE06-D3(BJ)": -0.07, "ωB97M-V": 0.07, "spread": "0.39 eV"}, "vibrations": "calculated", "log10_prefactor_per_second_at_250_C": 13.3, "notes_on_the_results": {"doubts": ["By r²SCAN+rVV10 at 250 °C its product mostly falls back, so its rate rests on the assumed further step, and would be higher if that is quicker.", "Another proposed path, which might be lower, came to nothing in DFT.", "A path with a saddle 0.10 eV lower was passed over, for its poorer product or its other stages."]}}, "log10_rate_of_the_fastest_reaction_per_site_per_second": {"r²SCAN+rVV10": [-16.2, -16.0, -15.7], "rev-vdW-DF2": [-17.5, -17.1, -15.6], "optB88-vdW": [-12.9, -13.4, -12.7], "HSE06-D3(BJ)": [-15.2, -15.2, -14.5], "spread": [4.6, 3.7, 3.0]}, "other_reactions": [{"equation": "N–H* + Ru(C₆H₆)(chd) → N–Ru(chd)(C₆H₆·H)*", "doubts": ["Some of these results are doubtful; see the notes after them."], "r²SCAN+rVV10": {"reaction_energy_eV": 0.6}, "notes_on_the_results": {"doubts": ["At 250 °C its product mostly falls back.", "Its reaction energy is that of a lower form of the product, to which no way was calculated."]}}, {"equation": "Ru(C₆H₆)(chd) → Ru(C₆H₆)* + chd", "doubts": ["Some of these results are doubtful; see the notes after them."], "r²SCAN+rVV10": {"reaction_energy_with_the_by_product_in_the_gas_eV": 1.78}, "notes_on_the_results": {"doubts": ["Its top is a constrained structure, and no saddle."]}}]}, "SiO₂": {"cell": "1.45 nm², 101 atoms before the gas, 1×1 k-points and 540 eV", "whole_molecule": {"held_by": "no bond or hydrogen bond, going by distances", "shortest_distances_Å": {"its C to the face's H": 2.11}, "bader_charge_of_the_bound_molecule_e": 0.08, "binding_energy_eV": {"r²SCAN+rVV10": -1.08, "rev-vdW-DF2": -0.96, "optB88-vdW": -1.28, "HSE06-D3(BJ)": -1.19, "ωB97M-V": -1.16, "spread": "0.32 eV (30%)"}, "vibrations": "calculated", "desorption": {"log10_prefactor_per_second_at_250_C": 17.9, "log10_rate_constant_per_second": {"r²SCAN+rVV10": [6.6, 8.8, 10.2], "rev-vdW-DF2": [8.0, 9.9, 11.2], "optB88-vdW": [4.2, 6.8, 8.6], "HSE06-D3(BJ)": [5.3, 7.7, 9.3], "ωB97M-V": [5.6, 8.0, 9.6], "spread": [3.8, 3.1, 2.6]}}}, "fastest_reaction_by_r²SCAN+rVV10_at_250_C": {"equation": "O–H* + Ru(C₆H₆)(chd) → O–Ru(C₆H₆)(chd·H)*", "doubts": ["Its top is the highest structure on the lowest way through all that DFT's search calculated, and may be no true saddle.", "Some of these results are doubtful; see the notes after them."], "sort": "addition of the face's O–H to its chd ligand and its Ru", "lengths_at_its_top_Å": {"O–H, parting": 1.34, "H–C, forming": 1.45, "Ru–O, forming": 3.23}, "bader_charge_of_the_gas's_atoms_at_its_end_e": 0.79, "barrier_eV": {"r²SCAN+rVV10": 0.31, "rev-vdW-DF2": 0.26, "optB88-vdW": 0.26, "HSE06-D3(BJ)": 0.36, "ωB97M-V": 0.37, "spread": "0.11 eV (35%)"}, "reaction_energy_eV": {"r²SCAN+rVV10": -1.37, "rev-vdW-DF2": -1.22, "optB88-vdW": -1.64, "HSE06-D3(BJ)": -1.33, "ωB97M-V": -1.46, "spread": "0.42 eV (31%)"}, "vibrations": "calculated", "log10_prefactor_per_second_at_250_C": 12.4, "notes_on_the_results": {"doubts": ["An approximate top stands in for its transition state, so its rate is rough. By r²SCAN+rVV10 at 250 °C its product mostly falls back, so its rate rests on the assumed further step, and would be higher if that is quicker."]}}, "log10_rate_of_the_fastest_reaction_per_site_per_second": {"r²SCAN+rVV10": [0.0, -3.0, -4.9], "rev-vdW-DF2": [-1.8, -4.4, -6.1], "optB88-vdW": [2.8, -0.4, -2.7], "HSE06-D3(BJ)": [-0.6, -3.3, -5.2], "ωB97M-V": [1.1, -2.0, -4.2], "spread": [4.6, 4.0, 3.4]}, "other_reactions": [{"equation": "O–H* + Ru(C₆H₆)(chd) → O–Ru(chd)(C₆H₆·H)*", "doubts": ["Some of these results are doubtful; see the notes after them."], "r²SCAN+rVV10": {"reaction_energy_eV": -0.51}, "notes_on_the_results": {"doubts": ["At 250 °C its product mostly falls back.", "Another proposed path, which might be lower, came to nothing in DFT.", "A path with a saddle 0.33 eV lower was passed over, for its poorer product or its other stages.", "Its reaction energy is that of a lower form of the product, to which no way was calculated."]}}, {"equation": "Ru(C₆H₆)(chd) → Ru(C₆H₆)* + chd, with further changes of bonds", "doubts": ["Its rate, and any one energy for its whole equation, let the by-product leave as the product takes its settled form, which has more bonds to the face. No barrier to that was searched for, so the rate is an upper limit."], "r²SCAN+rVV10": {"reaction_energy_with_the_by_product_in_the_gas_eV": 1.05}, "notes_on_the_results": {"doubts": ["Bonds other than its own changed too, and the energies include that."]}}]}}, "co_reactant_on_what_the_precursor_leaves_at_250_C": {"Si₃N₄": {"the_fragment": "It's the product of N–H* + Ru(C₆H₆)(chd) → N–Ru(C₆H₆)(chd·H)*. The fragment is taken as given. By r²SCAN+rVV10 at 250 °C and 10 Pa it forms at 10^-9.5 s⁻¹ for each site, and falls back at 10^6.5 s⁻¹. That first reaction has doubts of its own. ·H₂ marks a ligand that has taken up two hydrogens. An atom that is called the face's may be the fragment's.", "cell": "1.16 nm², 132 atoms before the gas, 1×1 k-points and 510 eV", "whole_molecule": {"held_by": "no bond or hydrogen bond, going by distances", "shortest_distances_Å": {"its H to the face's N": 2.68}, "bader_charge_of_the_bound_molecule_e": -0.01, "binding_energy_eV": {"r²SCAN+rVV10": -0.12, "rev-vdW-DF2": -0.14, "optB88-vdW": -0.17, "HSE06-D3(BJ)": -0.16, "ωB97M-V": -0.13, "spread": "0.05 eV (42%)"}, "vibrations": "calculated", "desorption": {"log10_prefactor_per_second_at_250_C": 13.0, "log10_rate_constant_per_second": {"r²SCAN+rVV10": [12.7, 12.7, 12.8], "rev-vdW-DF2": [12.4, 12.5, 12.6], "optB88-vdW": [12.0, 12.2, 12.3], "HSE06-D3(BJ)": [12.2, 12.4, 12.5], "ωB97M-V": [12.5, 12.6, 12.7], "spread": [0.7, 0.5, 0.5]}}}, "fastest_reaction_by_r²SCAN+rVV10_at_250_C": {"equation": "Ru(C₆H₆)(chd·H)* + H₂ → Ru(chd·H)(H₂)* + C₆H₆, with the co-reactant's H–H bond parted", "sort": "displacement of the fragment's C₆H₆", "lengths_at_its_top_Å": {"Ru–C, parting": 2.15, "Ru–H, forming": 2.44}, "barrier_eV": {"r²SCAN+rVV10": 0.41, "rev-vdW-DF2": 0.49, "optB88-vdW": 0.48, "HSE06-D3(BJ)": 0.49, "ωB97M-V": 0.47, "spread": "0.08 eV (20%)"}, "reaction_energy_with_the_by_product_in_the_gas_eV": {"r²SCAN+rVV10": 0.47, "rev-vdW-DF2": 0.44, "optB88-vdW": 0.58, "HSE06-D3(BJ)": 0.52, "ωB97M-V": 0.57, "spread": "0.14 eV (30%)"}, "desorption_barrier_of_the_by_product_eV": {"r²SCAN+rVV10": 0.99, "rev-vdW-DF2": 0.86, "optB88-vdW": 1.04, "HSE06-D3(BJ)": 1.01, "ωB97M-V": 1.05, "spread": "0.19 eV (19%)"}, "vibrations": "calculated", "log10_prefactor_per_second_at_250_C": 11.3}, "other_reactions": [{"equation": "Ru(C₆H₆)(chd·H)* + H₂ → RuH(C₆H₆)(chd·H)* + H*, with that H on an atom that held the fragment", "doubts": ["Some of these results are doubtful; see the notes after them."], "notes_on_the_results": {"doubts": ["Its reaction energy is that of a lower form of the product, to which no way was calculated."]}}, {"equation": "Ru(C₆H₆)(chd·H)* + H₂ → RuH(C₆H₆)* + chd·H₂", "no_result": "DFT followed it, but its top, its product or its rate was unsound, so its values are left out. As calculated it wasn't clearly faster than those that are given, though it might be."}]}}, "comparison": {"about": "These are calculated steps on ideal slabs, and no forecast of whether or where a film grows, even where the methods agree. A rule that we built on such steps called 22 of 50 published cases of selective deposition rightly (44%), where always saying “no selectivity” gets 25. What follows comes from the same states as the rates above. The precursor's uptake is how often an empty site gains it for at least a second. Where the bound molecule stays that long, every collision is assumed to count, less any that a calculated saddle before that state turns back. Otherwise it's the collisions times the chance of its likeliest reaction that leaves its central atom there. It has a range where a product can fall back or carry that atom off, or where the whole molecule, if it ignored its neighbours, would fill most sites but leaves within a second, as the further step that uses that state up takes a second or no time. Where r²SCAN+rVV10 has a by-product leave within that second, its calculated exit is the further step, and gives no range.", "log10_of_the_precursor's_uptake_on_Si₃N₄_over_that_on_SiO₂": {"r²SCAN+rVV10": ["-20.4 to -11.5", "-20.2 to -6.5", "-19.7 to -3.1"], "rev-vdW-DF2": ["-21.7 to -9.9", "-21.3 to -5.3", "-19.5 to -2.1"], "optB88-vdW": ["-17.1 to -10.7", "-17.5 to -5.9", "-16.9 to -2.6"], "HSE06-D3(BJ)": ["-19.4 to -11.4", "-19.4 to -6.4", "-18.6 to -3.1"], "ωB97M-V": ["-21.1 to -16.0", "-20.7 to -10.1", null], "spread": [6.1, 4.8, 2.8]}, "at_250_C": "By r²SCAN+rVV10, on Si₃N₄ the precursor is taken up by reacting (N–H* + Ru(C₆H₆)(chd) → N–Ru(C₆H₆)(chd·H)*), at under 10^-10 s⁻¹, or at about 10^-9 s⁻¹ if that product, which can fall back, is used up at once. On Si₃N₄ that reaction may have an easier way than the one that is given, so the rate may be too low. On SiO₂ the precursor is taken up by reacting (O–H* + Ru(C₆H₆)(chd) → O–Ru(C₆H₆)(chd·H)*), at very roughly 10^-3 s⁻¹, or at very roughly 10^4 s⁻¹ if that product, which can fall back, is used up at once. On SiO₂ the top is approximate, so the rate is rough. On SiO₂ that reaction may have an easier way than the one that is given, so the rate may be too low. Its calculated uptake is at least tenfold faster on SiO₂ by all 5 methods."}, "run_times": {"about": "Measured hours of all the calculations that this pair draws on, most of which other records share. A card is a GPU.", "programs": ["dft", "dft", "PET-MAD-S 1.6.0", "dft-python", "simple-dftd3 1.7"], "r²SCAN+rVV10": {"core_hours": 724.12, "card_hours": 0.86}, "rev-vdW-DF2": {"core_hours": 22.64}, "optB88-vdW": {"core_hours": 24.85}, "HSE06-D3(BJ)": {"core_hours": 32.51, "card_hours": 0.23}, "ωB97M-V": {"core_hours": 143.57, "card_hours": 0.44}, "searches, and other runs": {"core_hours": 448.98, "card_hours": 0.55}}}